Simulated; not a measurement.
{"formula": "Y4TeS2", "space_group": "R-3m", "property": "orbital make-up of the electronic states", "method": {"name": "r²SCAN+rVV10, with Löwdin's projections of the states", "program": "our DFT code", "known_error": "In our tests on 61 crystals, our DFT code and VASP agreed within 0.05 eV on a centre and 1 point on a share nine times in ten, but another choice of orbitals often changes a share by 10 to 60% of itself, and typically moves a centre by 0.1 eV, or by 0.3 for an early metal's d and 0.7 for a metal's p."}, "notes": ["Our DFT code projects the states on free atoms' orbitals, made orthogonal by Löwdin's method, and our own script averages over energy, so counts and shares are approximate.", "A shell's centre is the mean energy of the middle 80% of its filled states, over all its element's atoms, and its marks are the means around their 10% and 90% points. Its count includes its share of the bonds, so a formally empty shell has one too.", "Energies are from the Fermi level, and states are counted down to −17 eV. A shell may have gaps between its marks, so its centre is a mean and needn't be a level. Weight in a distant band can pull a mark far out, and the centre too.", "Densities of states are of both spins, and are converged to about 5%, except beside narrow peaks and in dips. Those at the Fermi level are averaged over about 0.1 eV, so beside a steep edge they take in its tail.", "The rest of the states lies in shells that aren't named, such as most elements' outer s, or in no orbital, as between the atoms. Most metals' empty p shells aren't projected on, so their neighbours' counts and shares take in part of that weight.", "The d shell of Y is wide enough to take in part of the neighbours' states, so its weight in the filled states and at the Fermi level can be too high.", "These states are calculated without spin–orbit coupling, which would split Te 5p."], "caution": "The crystal's structure or ground state is in some doubt; see the notes after the results.", "structure": {"cell": {"a": 3.963, "c": 39.224}, "sites": [["Y", "6c", 0, 0, 0.1294], ["Y", "6c", 0, 0, 0.2803], ["Te", "3a", 0, 0, 0], ["S", "6c", 0, 0, 0.4234]], "relaxed_in": "r²SCAN+rVV10", "starting_structure": "a calculated one from the Alexandria database"}, "values": {"filled_shells": {"Y 4d": {"electrons_per_atom": 2.1, "centre_eV": -2.82, "lower_mark_eV": null, "upper_mark_eV": -0.3}, "Te 5s": {"electrons_per_atom": 1.6, "centre_eV": -12.63, "lower_mark_eV": -13.1, "upper_mark_eV": -11.9}, "Te 5p": {"electrons_per_atom": 4.6, "centre_eV": -4.23, "lower_mark_eV": -5.8, "upper_mark_eV": -2.7}, "S 3p": {"electrons_per_atom": 4.6, "centre_eV": -5.45, "lower_mark_eV": -6.3, "upper_mark_eV": -4.7}}, "states_at_the_fermi_level_per_eV_per_atom": 0.33, "mean_states_per_eV_per_atom_in_ranges_from_the_fermi_level": {"−1.5 to 0 eV": 0.51, "−0.3 to 0 eV": 0.37, "0 to 0.3 eV": 0.6, "0 to 1.5 eV": 0.66}, "shares_at_the_fermi_level_percent": {"Y 4d": 82, "S 3p": 4, "Te 5p": 2, "the rest": 12}, "states_at_the_fermi_level_per_eV_per_atom_of_its_element": {"Y 4d": 0.48, "Te 5s": 0.003, "Te 5p": 0.042, "S 3p": 0.051}}, "ground_state": {"method": "r²SCAN+rVV10", "program": "our DFT code", "energy_above_hull_meV_per_atom": 39, "magnetic_order": "ferromagnetic", "kind_of_order_is_decided_in_this_method": false}, "notes_on_the_results": {"notes": ["Part of Y 4d lies far down, among the s bands, which pull its lower mark down to −9.1 eV, so that isn't given as a value.", "Within 1.5 eV of the Fermi level the density of states, per eV and atom and averaged over about 0.1 eV, is highest (0.99) at the upper end of that range. Within 1.5 eV of the Fermi level it is lowest (0.32) at −0.05 eV.", "The remaining notes are on the crystal's structure and ground state.", "The magnetic order is undecided, since the lowest states are too close to rank with confidence. DFT often gives a metal weak moments that the real one lacks, so this one's may not be real."]}, "run_times": {"this_property": ["Our DFT code, r²SCAN+rVV10 single point with density of states (7 atoms, 10×10×10 k-mesh, 19×19×19 k-mesh for the density of states, spin-polarised): 72 s on 16 vCPUs (AMD EPYC)."]}}